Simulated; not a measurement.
{"film": "amorphous Ga₂O₃", "defect": "one added H", "method": "Plane-wave PAW DFT in VASP 6.6.1, with the potentials In_d, Ga_d_GW, Zn, O and H, at 450 eV, in a periodic amorphous cell of about 72 metal atoms, made self-consistent at the one k-point (¼, ¼, ¼). Each run begins with a rough one in PBEsol, which in a charged cell gives a BRMIX warning, as it starts from neutral atoms. Every run is a single point at a structure that r²SCAN relaxed in our DFT code, in a cell that a learned potential had quenched. A defect's structure is a minimum from a search about one site. It needn't be the lowest there, nor its charge the stable one. The cell has one defect for about 100 O, and a uniform background cancels any charge. Its O are matched to the perfect film's by the least movement, which also names any vacant site, and a distance from the defect is from the nearest of that site and its H. r²SCAN and LAK are meta-GGAs, and HSE06 is a screened hybrid. A shift is a core electron's binding energy, as XPS sees it, less its element's mean in the perfect cell. An initial-state shift has no hole, and is that of the depth of r²SCAN's 1s level, for the metals too. A shift with the hole comes from the cost in total energy of taking an electron from one atom's O 1s, In 3d, Ga 2p or Zn 2p shell and out of the cell, while the valence electrons relax, without spin, and the atoms and the other core electrons are held. That cost less the 1s level's depth is set against its mean over eight O, or two atoms of that metal, drawn at random from the perfect cell, and the difference is added to the initial-state shift. A defect's cell is aligned with the perfect one on the levels of the half of the atoms that lie furthest from the defect. The atoms described are any hydroxyl's O, the nearest metal to any H on metal and, where electrons are trapped, the nearby metal or pair of metals whose spheres gain most s electrons in r²SCAN. Beside an H, those must also match the metals that hold the electrons in our DFT code. If that leaves no O or no metal, the most changed one is added, which is that within 4 Å whose 1s level the defect moves most, up or down. In, Ga and Zn count as bonded to O within 2.65, 2.35 and 2.5 Å, and to H within 2.45, 2.2 and 2.25, and H to O within 1.3. Sites with no such form, which can be most of them, give no value. Two sites that lead to one form count once, and a quantity is over those that have it in all its methods.", "film's_making": "The film is modelled by 8 cubic, periodic and stoichiometric cells of 180 atoms, with no surface and no hydrogen of their own. A learned potential cooled each from a melt, at 10 K/ps from 1,900 to 700 K, at no pressure. r²SCAN relaxed the cells to zero pressure, though a cube keeps a shear stress of about 1 GPa, and aged them: it put a vacancy (neutral, and +2) or a proton at each O, or a hydride beside each metal atom, relaxed, undid that and relaxed again, and kept any form that was over 0.04 eV lower with no O–O or metal–metal bond. A wider search can still find lower ones. A sputtered or ALD film isn't made so, and its structure may differ.", "known_errors": "An initial-state shift can have the wrong sign beside a defect: in our first 450 or so defects, r²SCAN's hole added 0.4 to 1.0 eV at a hydroxyl, and took 0.3 to 1.0 eV from a metal with trapped electrons, 0.2 ± 0.1 from a hydride's metal and 0.1 ± 0.2 from an O beside a vacancy. Beside a charged defect that was alone, with no free carriers, the shifts would be roughly 0.2 eV higher for each positive charge and lower for each negative one, which can be 100% of them, and that isn't added. The few drawn atoms leave the zero of the shifts with a hole unsure by about 0.04 eV, or 8% of a shift of 0.5 eV. In five defects' cells, a cutoff of 600 eV or four k-points moved r²SCAN's shifts by at most 0.01 eV, or 2% of their mean size. Between gases, such shifts were within about 5% of those of PySCF with all electrons, though each metal had only two or three gases. No larger cell was tried, and no second code has repeated a film.", "lab_check": "Against hydroxyls' measured O 1s shifts in eight crystalline hydroxides and oxyhydroxides, r²SCAN's were 14% (0.16 eV) off on average, mostly too small, which passes our bar of 25%. LAK's and HSE06's were 12% off. In amorphous InGaZnO₄, ZnGa₂O₄ and ZnAl₂O₄, seven separations of O 1s from a metal's line, less the same in that metal's own oxide, were 92% (0.23 eV) off in r²SCAN, which misses that bar, though the sources themselves scatter by 0.1 to 0.3 eV. The shifts of metal–metal bonds in GaSe and InSe had the right sign and were 33% too small, but are too few for a test. No shift at a vacancy or a hydride was checked.", "summary_of": "XPS shifts", "density_g/cm³": 5.26, "cells": 8, "the Ga 2p shift of a metal with a share of the trapped electrons at charge −1 (with two electrons trapped on metals), with the hole, in eV": {"values": 60, "how_many_of_those_are_of_a_form_that": {"is of a sort that in HSE06 is almost never as stable as charge +1, except in Ga-rich films with no In": 60, "leaves a lasting rearrangement of the film": 39, "lies over another that a wider search found at its site": 11, "is shallow in r²SCAN, and may ionise in a larger cell": 1}, "mean": {"r²SCAN": -0.58, "LAK": -0.61, "HSE06": -0.63}, "standard_deviation": {"r²SCAN": 0.33, "LAK": 0.33, "HSE06": 0.36}, "least": {"r²SCAN": -1.69, "LAK": -1.67, "HSE06": -1.89}, "most": {"r²SCAN": 0.24, "LAK": 0.22, "HSE06": 0.24}, "mean_by_the_atom's_neighbours,_or_for_a_hydroxyl's_H_by_its_O's": {"3 O (45 values)": {"r²SCAN": -0.58, "LAK": -0.62, "HSE06": -0.63}, "4 O (14 values)": {"r²SCAN": -0.61, "LAK": -0.64, "HSE06": -0.66}}}, "the Ga 2p shift of the most changed metal within 4 Å at charge +1, with the hole, in eV": {"values": 31, "how_many_of_those_are_of_a_form_that": {"leaves a lasting rearrangement of the film": 8, "lies over another that a wider search found at its site": 2}, "mean": {"r²SCAN": 0.27, "LAK": 0.28, "HSE06": 0.28}, "standard_deviation": {"r²SCAN": 0.31, "LAK": 0.3, "HSE06": 0.32}, "least": {"r²SCAN": -0.46, "LAK": -0.39, "HSE06": -0.49}, "most": {"r²SCAN": 0.78, "LAK": 0.79, "HSE06": 0.81}, "mean_by_the_atom's_neighbours,_or_for_a_hydroxyl's_H_by_its_O's": {"4 O (14 values)": {"r²SCAN": 0.4, "LAK": 0.39, "HSE06": 0.41}, "5 O (14 values)": {"r²SCAN": 0.22, "LAK": 0.24, "HSE06": 0.23}, "6 O (3 values)": {"r²SCAN": -0.11, "LAK": -0.05, "HSE06": -0.12}}}, "the Ga 2p shift of the nearest metal to an H on metal at charge −1, with the hole, in eV": {"values": 33, "how_many_of_those_are_of_a_form_that": {"is of a sort that usually isn't the lowest at this charge": 33, "relaxes to another structure in HSE06": 1, "leaves a lasting rearrangement of the film": 9, "lies over another that a wider search found at its site": 1}, "mean": {"r²SCAN": -0.39, "LAK": -0.39, "HSE06": -0.41}, "standard_deviation": {"r²SCAN": 0.24, "LAK": 0.24, "HSE06": 0.25}, "least": {"r²SCAN": -0.88, "LAK": -0.86, "HSE06": -0.92}, "most": {"r²SCAN": 0.12, "LAK": 0.11, "HSE06": 0.11}, "mean_by_the_atom's_neighbours,_or_for_a_hydroxyl's_H_by_its_O's": {"3 O and 1 H (18 values)": {"r²SCAN": -0.3, "LAK": -0.32, "HSE06": -0.34}, "4 O and 1 H (12 values)": {"r²SCAN": -0.47, "LAK": -0.47, "HSE06": -0.5}, "5 O and 1 H (3 values)": {"r²SCAN": -0.53, "LAK": -0.49, "HSE06": -0.55}}}, "the O 1s shift of a hydroxyl's O at charge +1, with the hole, in eV": {"values": 31, "how_many_of_those_are_of_a_form_that": {"leaves a lasting rearrangement of the film": 8, "lies over another that a wider search found at its site": 2}, "mean": {"r²SCAN": 1.39, "LAK": 1.51, "HSE06": 1.4}, "standard_deviation": {"r²SCAN": 0.34, "LAK": 0.35, "HSE06": 0.35}, "most": {"r²SCAN": 1.97, "LAK": 2.08, "HSE06": 2.02}, "mean_by_the_atom's_neighbours,_or_for_a_hydroxyl's_H_by_its_O's": {"Ga2 (26 values)": {"r²SCAN": 1.39, "LAK": 1.51, "HSE06": 1.41}, "Ga3 (5 values)": {"r²SCAN": 1.36, "LAK": 1.48, "HSE06": 1.37}}}, "the O 1s shift of a hydroxyl's O at charge −1 (with two electrons trapped on metals), with the hole, in eV": {"values": 34, "how_many_of_those_are_of_a_form_that": {"is of a sort that in HSE06 is almost never as stable as charge +1, except in Ga-rich films with no In": 34, "leaves a lasting rearrangement of the film": 21, "lies over another that a wider search found at its site": 8, "is shallow in r²SCAN, and may ionise in a larger cell": 1}, "mean": {"r²SCAN": 0.72, "LAK": 0.82, "HSE06": 0.71}, "standard_deviation": {"r²SCAN": 0.53, "LAK": 0.54, "HSE06": 0.55}, "least": {"LAK": -0.07}, "most": {"r²SCAN": 1.93, "LAK": 2.06, "HSE06": 1.95}, "mean_by_the_atom's_neighbours,_or_for_a_hydroxyl's_H_by_its_O's": {"Ga2 (29 values)": {"r²SCAN": 0.78, "LAK": 0.88, "HSE06": 0.77}, "Ga3 (3 values)": {"r²SCAN": 0.54, "LAK": 0.61, "HSE06": 0.51}}}, "the O 1s shift of the most changed O within 4 Å at charge −1, with the hole, in eV": {"values": 33, "how_many_of_those_are_of_a_form_that": {"is of a sort that usually isn't the lowest at this charge": 33, "relaxes to another structure in HSE06": 1, "leaves a lasting rearrangement of the film": 9, "lies over another that a wider search found at its site": 1}, "mean": {"r²SCAN": -0.42, "LAK": -0.42, "HSE06": -0.44}, "standard_deviation": {"r²SCAN": 0.47, "LAK": 0.48, "HSE06": 0.49}, "least": {"r²SCAN": -1.41, "LAK": -1.4, "HSE06": -1.44}, "most": {"r²SCAN": 0.58, "LAK": 0.6, "HSE06": 0.6}}, "the change from the perfect film in the mean initial-state shift of the O other than a hydroxyl's within 4 Å of the defect at charge +1, in eV": {"values": 31, "how_many_of_those_are_of_a_form_that": {"leaves a lasting rearrangement of the film": 8, "lies over another that a wider search found at its site": 2}, "mean": {"r²SCAN": 0.13}, "standard_deviation": {"r²SCAN": 0.07}, "least": {"r²SCAN": -0.04}, "most": {"r²SCAN": 0.28}}, "the change from the perfect film in the mean initial-state shift of the O other than a hydroxyl's within 4 Å of the defect at charge −1 (with two electrons trapped on metals), in eV": {"values": 34, "how_many_of_those_are_of_a_form_that": {"is of a sort that in HSE06 is almost never as stable as charge +1, except in Ga-rich films with no In": 34, "leaves a lasting rearrangement of the film": 21, "lies over another that a wider search found at its site": 8, "is shallow in r²SCAN, and may ionise in a larger cell": 1}, "mean": {"r²SCAN": -0.09}, "standard_deviation": {"r²SCAN": 0.1}, "least": {"r²SCAN": -0.32}, "most": {"r²SCAN": 0.05}}, "the change from the perfect film in the mean initial-state shift of the O within 4 Å of the defect at charge −1, in eV": {"values": 33, "how_many_of_those_are_of_a_form_that": {"is of a sort that usually isn't the lowest at this charge": 33, "relaxes to another structure in HSE06": 1, "leaves a lasting rearrangement of the film": 9, "lies over another that a wider search found at its site": 1}, "mean": {"r²SCAN": -0.16}, "standard_deviation": {"r²SCAN": 0.13}, "least": {"r²SCAN": -0.49}, "most": {"r²SCAN": 0.13}}, "the change from the perfect film in the number of the cell's O other than a hydroxyl's with an initial-state shift of over +0.8 eV at charge +1": {"values": 31, "how_many_of_those_are_of_a_form_that": {"leaves a lasting rearrangement of the film": 8, "lies over another that a wider search found at its site": 2}, "mean": {"r²SCAN": 0.77}, "standard_deviation": {"r²SCAN": 0.99}, "least": {"r²SCAN": -1.0}, "most": {"r²SCAN": 3.0}}, "the change from the perfect film in the number of the cell's O other than a hydroxyl's with an initial-state shift of over +0.8 eV at charge −1 (with two electrons trapped on metals)": {"values": 34, "how_many_of_those_are_of_a_form_that": {"is of a sort that in HSE06 is almost never as stable as charge +1, except in Ga-rich films with no In": 34, "leaves a lasting rearrangement of the film": 21, "lies over another that a wider search found at its site": 8, "is shallow in r²SCAN, and may ionise in a larger cell": 1}, "mean": {"r²SCAN": -0.09}, "standard_deviation": {"r²SCAN": 1.54}, "least": {"r²SCAN": -2.0}, "most": {"r²SCAN": 7.0}}, "the change from the perfect film in the number of the cell's O with an initial-state shift of over +0.8 eV at charge −1": {"values": 33, "how_many_of_those_are_of_a_form_that": {"is of a sort that usually isn't the lowest at this charge": 33, "relaxes to another structure in HSE06": 1, "leaves a lasting rearrangement of the film": 9, "lies over another that a wider search found at its site": 1}, "mean": {"r²SCAN": -0.15}, "standard_deviation": {"r²SCAN": 1.06}, "least": {"r²SCAN": -2.0}, "most": {"r²SCAN": 4.0}}}